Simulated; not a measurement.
{"formula": "CaVP2O7", "space_group": "P-1", "property": "lattice thermal conductivity", "of": {"temperature_K": 600}, "method": {"name": "the phonons' Boltzmann equation with three-phonon, four-phonon and isotope scattering but none by spins, and wave-like tunnelling between branches, on forces from r²SCAN+U", "program": "The DFT code, phono3py 4.13 and FourPhonon 1.3, with our own scripts for the force constants", "known_error": "In our test of r²SCAN near 300 K on 7 crystals with such strongly damped phonons, it was typically a factor of 1.4 from the measured value, and mostly too low. None of those was a metal or a magnet, or held hydrogen."}, "notes": ["The crystal is taken as perfectly ordered, and any mixing of its elements on one kind of site, as in a solid solution, would usually lower the conductivity, and greatly if their masses differ widely.", "The conductivity is a mean over directions, for the perfect lattice as it is at 0 K, whether or not that survives to this temperature.", "The force constants were fitted to the forces in 70 randomly displaced supercells, with Born charges found by perturbation theory with PBEsol+U, on the crystal as relaxed in that, with a U of 2.4 eV on V.", "The forces are those of the antiferromagnetic state that was calculated, at 0 K. Heat that the spins carry is left out, and so is their scattering of phonons. That scattering would lower the lattice's part, above all where the spins are disordered. In our test at 300 K, MnF₂, MnO and MnTe, and NiO and Fe₂O₃ with a U, came out at 0.7 to 1.4 times their measured conductivities, but Cr₂O₃ at 3.4 times.", "The strongest bonds set the cubic forces' share, which says little of a loosely held atom.", "The carriers' medians are weighted by the heat that each mode carries, and that of the free path needn't be the product of the other two. These medians follow whichever modes still carry the heat, so more scattering can raise them.", "Branches are counted from the lowest at each wavevector.", "The phonons' mesh has 343 wavevectors, and a listed mode's share of the heat is that of all its equivalent wavevectors together. The modes nearest Γ also stand for the longer waves that the mesh misses, so their shares, and those of the lowest frequencies, depend on the mesh. The four-phonon rates are sampled at random, so the lifetime and share of a mode that is scattered mostly that way can be far off.", "Tunnelling between branches is in the conductivity, and is left out of the shares of the heat and of the medians.", "An element's sites are numbered in the order in which the structure lists them.", "The heat capacity and the diffusivity too are the vibrations' alone.", "Wavevectors q are in the reciprocal axes of the conventional cell.", "The remaining notes are on the crystal's structure and ground state.", "In our tests on oxides, the gap in r²SCAN with a U missed measured ones by 0.5 eV on average, and was about as often too wide as too narrow.", "r²SCAN+U can choose the wrong magnetic order, or give one to a crystal that really has none."], "caution": "Some of these results are doubtful; see the notes after them.", "values": {"conductivity_W_per_m_K": 1.9, "conductivity_by_axis_W_per_m_K": {"a": 1.7, "b": 2.2, "c": 1.8}, "principal_conductivities_W_per_m_K": [1.5, 1.9, 2.2], "isotopically_pure_conductivity_W_per_m_K": 1.9, "conductivity_in_100_nm_grains_W_per_m_K": 1.7, "conductivity_by_axis_within_one_100_nm_grain_W_per_m_K": {"a": 1.6, "b": 2.0, "c": 1.7}, "frequency_below_which_heat_is_carried_in_100_nm_grains_cm-1": {"50%": 92, "90%": 384}, "percent_of_heat_by_the_lowest_three_branches_in_100_nm_grains": 52, "lattice_thermal_diffusivity_mm2_per_s": 0.61, "isochoric_heat_capacity_MJ_per_m3_K": 3.07, "heat_carriers": {"median_free_path_nm": 3.4, "median_speed_km_per_s": 3.1, "median_lifetime_ps": 1.1, "percent_of_heat_capacity_that_carries_half_the_heat": 0.97}, "frequency_below_which_heat_is_carried_cm-1": {"50%": 76, "90%": 319}, "percent_of_heat_by_frequency_cm-1": {"0 to 100": 56, "100 to 200": 22, "200 to 300": 11, "300 to 400": 2, "400 to 500": 1, "500 to 600": 2, "600 to 700": 0, "700 to 800": 0, "800 to 900": 0, "900 to 1000": 1, "over 1000": 5}, "percent_of_heat_by_branch": {"1": 23, "2": 19, "3": 14, "4": 3, "5": 3, "6": 2, "7 to 66": 35}, "modes_that_carry_the_most_heat": [{"branch": 1, "at": "q = (0, 1/7, 0)", "equivalent_wavevectors": 2, "frequency_cm-1": 26, "speed_km_per_s": 3.2, "lifetime_ps": 26, "percent_of_heat": 3.9}, {"branch": 3, "at": "q = (0, 1/7, 0)", "equivalent_wavevectors": 2, "frequency_cm-1": 60, "speed_km_per_s": 7.5, "lifetime_ps": 4.0, "percent_of_heat": 3.4}, {"branch": 1, "at": "q = (0, 0, 1/7)", "equivalent_wavevectors": 2, "frequency_cm-1": 25, "speed_km_per_s": 3.4, "lifetime_ps": 18, "percent_of_heat": 3.1}, {"branch": 2, "at": "q = (1/7, 1/7, 0)", "equivalent_wavevectors": 2, "frequency_cm-1": 36, "speed_km_per_s": 4.8, "lifetime_ps": 5.0, "percent_of_heat": 1.8}, {"branch": 3, "at": "q = (0, 0, 1/7)", "equivalent_wavevectors": 2, "frequency_cm-1": 54, "speed_km_per_s": 6.8, "lifetime_ps": 2.4, "percent_of_heat": 1.7}, {"branch": 3, "at": "q = (1/7, 1/7, 0)", "equivalent_wavevectors": 2, "frequency_cm-1": 60, "speed_km_per_s": 7.1, "lifetime_ps": 2.1, "percent_of_heat": 1.6}, {"branch": 2, "at": "q = (1/7, 0, −1/7)", "equivalent_wavevectors": 2, "frequency_cm-1": 37, "speed_km_per_s": 3.5, "lifetime_ps": 10, "percent_of_heat": 1.6}, {"branch": 3, "at": "q = (1/7, 0, 0)", "equivalent_wavevectors": 2, "frequency_cm-1": 44, "speed_km_per_s": 5.3, "lifetime_ps": 3.3, "percent_of_heat": 1.4}], "heat_capacity_weighted_anharmonic_linewidth_percent_of_frequency": 5.0, "cubic_forces_at_classical_thermal_displacements_percent_of_harmonic": 19, "four_phonon_percent_of_heat_carrying_phonons_scattering": 23, "tunnelling_percent_of_conductivity": 39}, "structure": {"cell": {"a": 6.606, "b": 6.59, "c": 6.493, "alpha": 82.97, "beta": 87.29, "gamma": 66.02}, "sites": [["Ca", "2i", 0.1896, 0.2636, 0.3715], ["V", "2i", 0.2224, 0.8988, 0.8509], ["P", "2i", 0.2585, 0.7646, 0.3572], ["P", "2i", 0.3215, 0.3631, 0.8725], ["O", "2i", 0.1388, 0.9457, 0.178], ["O", "2i", 0.1403, 0.6182, 0.4351], ["O", "2i", 0.1468, 0.6003, 0.8733], ["O", "2i", 0.2571, 0.2079, 0.7636], ["O", "2i", 0.3051, 0.8839, 0.5248], ["O", "2i", 0.4239, 0.2578, 0.086], ["O", "2i", 0.4844, 0.6002, 0.2684]], "relaxed_in": "r²SCAN+U (U = 1 eV on V)", "starting_structure": "a calculated one from the Materials Project"}, "ground_state": {"method": "r²SCAN+U", "program": "dft", "energy_above_hull_meV_per_atom": 0, "magnetic_order": "antiferromagnetic"}, "notes_on_the_results": {"notes": ["The direction of the lowest principal value lies 34° from the normal to b and c.", "The conductivity would be 23% higher without four-phonon scattering, and unchanged in the relaxation-time approximation.", "Our own correction for the longest sound waves, which phono3py's mesh samples poorly, gives 9% of the conductivity.", "The grains' walls are taken to scatter every phonon. The conductivity in grains includes 0.73 W/(m K) of tunnelling, which was calculated again with the walls' scattering added to the modes' widths. The values by axis within one grain include tunnelling.", "Tunnelling isn't calculated again for the mean values without four-phonon scattering and with one isotope of each element, but is held at 0.73 W/(m K).", "By the fitted force constants, the lowest optical mode at Γ is 88 cm⁻¹, with 60% of its kinetic energy on Ca and 30% on O (13% on O5); and the lowest mode of the waves that double the cell, at q = (1/2, 1/2, 0), is 57 cm⁻¹, with 44% of its kinetic energy on O (16% on O5), 24% on Ca, 16% on P (12% on P1) and 16% on V. A mode can be low because its atoms are heavy, so these shares needn't show which atom is held most loosely.", "At 600 K its phonons are strongly damped. Heat then also shifts their frequencies, which is left out, and can change the value by a third or more.", "A separate calculation of its harmonic spectrum, by frozen waves, found no imaginary mode at its own wavevectors.", "The remaining notes are on the crystal's structure and ground state.", "The crystal's relaxation moved far from the starting structure."]}, "run_times": {"this_property": ["Drawing of randomly displaced supercells: 6 s on 4 vCPUs (Intel Xeon).", "r²SCAN+U single point, 74 runs (spin-polarised): from 18 s (132 atoms, 2 k-points) to 2.2 min (220 atoms, 2 k-points) on 16 vCPUs, summing to 60 min.", "PBEsol+U single point, 2 runs (44 atoms, spin-polarised): 10 s (18 k-points) and 27 s (90 k-points) on 16 vCPUs (AMD EPYC).", "PBEsol+U relaxation (44 atoms, 18 k-points, spin-polarised, 7 steps): 20 s on 16 vCPUs (AMD EPYC).", "PBEsol+U single point with band energies, 2 runs (44 atoms, 90 k-points, spin-polarised): 51 s (bands at 52 k-points) and 75 s (bands at 87 k-points) on 16 vCPUs (AMD EPYC).", "PBEsol+U DFPT permittivity and Born charges with their ground state (44 atoms, 32 k-points, further k-points of its own for the field's response, spin-polarised): 1.9 min on 16 vCPUs (AMD EPYC).", "phono3py and FourPhonon, phonon Boltzmann transport with three-phonon scattering and randomly sampled four-phonon processes, after a fit of force constants to given forces (22 atoms, 343 three-phonon q-points): 29 min on 16 vCPUs (AMD EPYC).", "Together these used 25 vCPU-hours."]}}